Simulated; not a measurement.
{"formula": "Ca2Sb", "space_group": "I4/mmm", "property": "point defect", "of": {"defect": "N on Sb's site"}, "method": {"name": "r²SCAN+rVV10 supercell at one k-point, searched from several starting structures in PBEsol, corrected for its size, and set against HSE06's band edges", "program": "VASP 6.6.1, with our DFT code for the band edges and the permittivity, and pydefect 0.10.1 for the correction", "known_error": "This sort of defect wasn't checked systematically, but donors' levels deeper than 0.1 eV were 0.4 eV from measured ones on average, and anion vacancies' 0.6 eV; formation energies were 0.5 eV off for Schottky and Frenkel pairs, nearly all in halides, and a like calculation of neutral oxygen vacancies was 0.8 eV off; those tests had no host whose gap r²SCAN closes."}, "notes": ["The band edges are HSE06's, by our DFT code, 0.4 eV apart. Aligned by the mean electrostatic potential, HSE06's valence-band top lies 0.19 eV below r²SCAN+rVV10's, and its conduction-band bottom 0.17 eV above r²SCAN+rVV10's, whose gap is 0.07 eV with the supercell's settings. Spin–orbit coupling is left out, and may narrow that gap by up to a few tenths of an eV. Unless it is said below, a deep level stays put while those edges move, so its depth changes by that edge's shift.", "An electron that might trap itself beside it wasn't sought. Only the nearest neighbours are listed, so longer bonds may be left out."], "caution": "Some of these results are doubtful; see the notes after them.", "structure": {"cell": {"a": 4.74, "c": 16.645}, "sites": [["Ca", "4c", 0, 0.5, 0], ["Ca", "4e", 0, 0, 0.1752], ["Sb", "4e", 0, 0, 0.3644]], "relaxed_in": "r²SCAN+rVV10", "starting_structure": "a calculated one from the Materials Project"}, "values": {"stable_charges": null, "transition_levels": null, "formation_energy_with_fermi_level_at_valence_band_top_eV": null, "formation_energy_with_fermi_level_in_mid_gap_eV": null}, "ground_state": {"method": "r²SCAN+rVV10", "program": "our DFT code", "energy_above_hull_meV_per_atom": 0, "magnetic_order": "none"}, "notes_on_the_results": {"notes": ["Charges from +2 to −2 were calculated, in a supercell of 48 atoms whose images lie 9.5 Å apart. There, at one mean-value k-point, away from Γ, VASP relaxed 20 defect structures with PBEsol, and then, with r²SCAN+rVV10, the best at each charge that the defect held. A relaxation stops, often at its first step in the second functional, once it is predicted to gain under 4 meV more in the first or 8 meV in the second, and that gain is counted. One that runs out of steps may have up to 50 meV left. The size correction (after Kumagai and Oba) uses a static permittivity of 17 to 20 by axis, from our DFT code's perturbation theory with r²SCAN. That functional gives this crystal a direct gap of only 0.19 eV, so the permittivity is a rough one, from a coarse k-mesh that avoids the points of high symmetry.", "The defect's levels aren't settled, since not every starting structure settled in the search for a distortion that traps a hole there.", "What follows is what came out all the same, and none of it is settled. The states that are counted give no level in the gap.", "At a charge of 0, it has 4 Ca at 2.34 Å, where Sb had 9 Ca at 3.15 to 3.42 Å (of which 5 Ca are now 3.98 to 4.35 Å away), and lies 1.2 Å off the site.", "Formation energy, not settled: 3.20 eV with the Fermi level in mid-gap (3.20 eV at the valence-band top and 3.20 eV at the conduction-band bottom), under the conditions of growth that favour the defect most, with chemical potentials, counted from the elements at 0 K, of −3.46 eV for N and −3.20 eV for Sb, in equilibrium with elemental Ca and solid Ca₃SbN from the Materials Project.", "Not every starting structure settled in the search for a distortion that traps a hole at a charge of 0, so a lower state at a charge of +1 may have been missed.", "The remaining notes are on the crystal's structure and ground state.", "In r²SCAN+rVV10, a gap as narrow as this crystal's is often half the real one, or less."]}, "run_times": {"this_property": ["Our DFT code, r²SCAN single point, 2 runs (6 atoms): 4 s (75 k-points) and 7 s (243 k-points) on 4 vCPUs (AMD EPYC).", "Our DFT code, r²SCAN single point with band energies, 2 runs (6 atoms, 147 k-points): 8 s (bands at 10 k-points) and 9 s (bands at 67 k-points) on 4 vCPUs (AMD EPYC).", "Our DFT code, HSE06 single point with band energies, 2 runs (6 atoms, 72 k-points): 44 s (bands at 2 k-points) and 61 s (bands at 3 k-points) on 16 vCPUs (Intel Xeon).", "Our DFT code, r²SCAN single point with band energies (6 atoms, 147 k-points, bands at 4 k-points): 11 s on 4 vCPUs (Intel Xeon).", "Our DFT code, r²SCAN DFPT permittivity and Born charges with their ground state (6 atoms, 75 k-points): 7.8 min on 4 vCPUs (Intel Xeon).", "Our DFT code, r²SCAN DFPT Γ-point phonons with their ground state (6 atoms, 75 k-points): 21 min on 4 vCPUs (Intel Xeon).", "pydefect, finite-size charge corrections, 19 runs: 2 to 4 s each on 4 vCPUs (AMD EPYC), summing to 53 s.", "Its runs, timed or not, include those on the perfect crystal, and any on an element, but not those behind its hull of competing phases."]}}